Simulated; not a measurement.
{"material": "amorphous Zn₇₁Hf₂₉ oxide", "family": "amorphous oxide semiconductors", "design": {"base": "Zn", "second": "Hf", "second_percent": 29, "third": null, "third_percent": 0, "fourth": null, "fourth_percent": 0}, "nominal_atomic_percent": {"Hf": 12.66, "O": 56.33, "Zn": 31.0}, "method": "One cell of this glass, which learned potentials quenched from the melt and DFT then relaxed. One cell's values scatter about the glass's. Springs kept the hot anions from pairing. So fast a quench leaves more disorder than a real glass has, and the composition may really crystallise or unmix. VASP then calculated the cells in r²SCAN+rVV10 at one k-point, without spin. A cell counts as relaxed if no force is over 0.15 eV/Å. A learned potential proposes how the ions follow a strain or a field, and directions in which it slides are pinned. That can leave one cell's modulus a fifth too high. The moduli are Voigt's averages, an upper bound. Neighbours are counted within 1.32 times the cation's usual distance to its three nearest anions, and their means are over the cations. The mean bond length averages each kind of bond's median. The formation energy is from the elements' crystals and molecules, whose runs had their own cutoff and k-meshes, with no correction. The electrons' responses are plain r²SCAN's. The spectrum is of independent electrons on a finer mesh, with the empty bands raised by HSE06's shift. Tauc's line is fitted where α is 30,000 to 200,000 per cm, and no gap is given where it ends well below the cells' lowest transitions. The index is at 633 nm, from ε∞ in a finite field, with that spectrum's dispersion.", "check_against_measurements": {"summary": "Against measurements on dense films and bulk glasses of oxides and oxynitrides, this method's mean error, and its root-mean-square error in a change, were: density 1% low and 5% (45 cases); Young's modulus 18% low and 21% (29 cases); index 1% high and 3% (34 cases); dielectric constant κ 3% low and 37% (76 cases); Tauc gap 13% low and 23% (31 cases, and 1 with no value). Over amorphous materials of all sorts, they were 1% high and 2% for 50 bond lengths, and 1% high and 13% for 53 coordination numbers. No formation energy or thermal conductivity was compared.", "properties": {"density": {"bar": "met", "least_change_taken_as_resolved": "12%"}, "Young's modulus": {"bar": "missed, with an error in a change of 21% (23% among films), against a bar of 11% and 64% for predicting no change", "least_change_taken_as_resolved": "26%"}, "refractive index": {"bar": "missed, with an error in a change of 4.1% among films, against a bar of 3.5% and 19% for predicting no change", "least_change_taken_as_resolved": "7%"}, "dielectric constant κ": {"bar": "missed, with an error in a change of 37% (45% among films), against a bar of 15% and 90% for predicting no change", "least_change_taken_as_resolved": "57%"}, "mean bond length": {"bar": "missed, with an error in a change of 2.7% among films, against a bar of 2% and 22% for predicting no change", "least_change_taken_as_resolved": "4%"}, "mean coordination number": {"bar": "missed, with an error in a change of 13% (15% among films), against a bar of 10% and 69% for predicting no change", "least_change_taken_as_resolved": "17%"}}}, "atoms_in_the_cell": {"Hf": 13, "O": 58, "Zn": 32}, "density_g_per_cm3": 6.972, "youngs_modulus_gpa": 114.604, "mean_coordination": 4.711, "mean_bond_length_angstrom": 2.023, "formation_energy_ev_per_atom": -2.344, "bulk_modulus_gpa": 111.63, "shear_modulus_gpa": 43.12, "failures": [], "structure_from_the_learned_potential": {"cubic_cell_side_angstrom": 10.874, "positions_angstrom": {"Hf": [[9.928, 1.264, 1.055], [4.115, 4.178, 8.688], [8.894, 4.463, 2.773], [0.84, 5.87, 3.876], [9.196, 7.772, 6.063], [6.475, 4.337, 5.761], [6.254, 4.398, 0.803], [1.932, 9.672, 10.236], [7.699, 9.249, 1.092], [7.308, 9.378, 8.154], [2.766, 8.545, 4.255], [4.402, 9.415, 1.592], [5.14, 7.126, 10.134]], "O": [[3.506, 8.313, 10.735], [0.225, 2.768, 0.178], [10.285, 5.834, 2.349], [6.569, 8.864, 2.839], [8.34, 4.222, 0.744], [3.862, 1.115, 6.421], [10.082, 1.059, 5.198], [1.312, 7.678, 2.945], [8.102, 3.799, 4.59], [6.787, 5.888, 10.078], [9.361, 2.526, 2.477], [5.825, 10.641, 7.689], [3.601, 10.361, 3.417], [6.825, 0.679, 4.383], [9.483, 5.497, 9.469], [3.006, 4.391, 6.854], [10.723, 8.694, 6.989], [5.695, 7.964, 8.317], [2.92, 0.722, 9.82], [4.839, 5.812, 0.94], [10.531, 3.645, 7.232], [2.529, 9.321, 8.227], [0.362, 0.61, 2.516], [1.125, 6.459, 8.25], [4.944, 3.379, 4.795], [8.306, 0.192, 1.675], [4.1, 7.725, 2.839], [2.53, 10.116, 1.179], [2.129, 6.883, 5.356], [5.86, 2.969, 2.111], [7.265, 8.675, 6.084], [8.901, 1.851, 9.845], [7.975, 5.761, 6.446], [9.053, 7.856, 0.992], [8.76, 10.816, 7.631], [9.292, 9.071, 4.48], [5.941, 8.539, 0.424], [2.997, 2.486, 1.615], [1.833, 2.088, 4.788], [0.886, 0.957, 7.752], [1.42, 9.867, 5.018], [2.224, 3.539, 9.31], [4.112, 8.674, 5.786], [1.778, 5.662, 0.783], [0.177, 10.869, 10.533], [10.346, 6.377, 5.278], [5.298, 0.294, 1.186], [7.13, 5.562, 2.48], [3.756, 5.998, 9.189], [2.769, 4.963, 3.523], [5.749, 4.508, 7.595], [0.645, 8.077, 10.413], [5.098, 3.287, 10.257], [8.629, 7.749, 8.149], [7.921, 9.813, 10.014], [5.48, 6.072, 5.015], [7.174, 2.382, 6.623], [10.709, 4.094, 4.148]], "Zn": [[9.62, 3.698, 10.068], [3.589, 5.546, 5.295], [7.428, 9.7, 4.359], [7.784, 5.853, 8.374], [8.317, 1.821, 4.996], [4.266, 1.654, 0.18], [3.205, 6.181, 1.958], [0.148, 7.404, 1.345], [5.986, 6.954, 3.134], [0.145, 2.251, 3.725], [0.506, 2.229, 6.308], [4.355, 9.364, 7.598], [5.81, 0.952, 6.129], [2.787, 0.38, 4.97], [1.186, 1.829, 9.542], [4.098, 3.393, 3.005], [5.685, 7.573, 6.17], [2.799, 0.496, 7.88], [9.584, 4.61, 5.881], [9.538, 10.778, 9.415], [2.326, 0.785, 2.279], [2.017, 6.555, 9.988], [1.199, 4.601, 7.85], [8.059, 1.843, 8.155], [1.877, 3.775, 0.553], [3.322, 2.888, 5.727], [10.349, 7.267, 8.971], [10.666, 10.261, 3.973], [1.64, 7.898, 7.025], [6.496, 1.161, 2.481], [10.565, 10.586, 6.723], [8.578, 6.185, 0.226]]}}, "structure_relaxed_by_dft": {"cubic_cell_side_angstrom": 10.835, "positions_angstrom": {"Hf": [[9.855, 1.265, 1.018], [4.102, 4.145, 8.638], [8.861, 4.444, 2.764], [0.845, 5.835, 3.85], [9.143, 7.735, 6.031], [6.464, 4.323, 5.738], [6.244, 4.373, 0.787], [1.923, 9.634, 10.202], [7.659, 9.222, 1.087], [7.276, 9.363, 8.128], [2.745, 8.518, 4.243], [4.395, 9.372, 1.594], [5.117, 7.086, 10.097]], "O": [[3.476, 8.25, 10.702], [0.229, 2.769, 0.198], [10.249, 5.804, 2.332], [6.506, 8.845, 2.816], [8.315, 4.198, 0.736], [3.841, 1.129, 6.403], [10.052, 1.05, 5.165], [1.281, 7.675, 2.949], [8.089, 3.785, 4.586], [6.769, 5.854, 10.046], [9.321, 2.508, 2.469], [5.786, 10.635, 7.707], [3.6, 10.314, 3.416], [6.785, 0.689, 4.388], [9.45, 5.484, 9.418], [2.988, 4.375, 6.831], [10.67, 8.636, 6.983], [5.669, 7.929, 8.284], [2.912, 0.706, 9.794], [4.829, 5.788, 0.94], [10.474, 3.622, 7.234], [2.506, 9.291, 8.202], [0.352, 0.585, 2.47], [1.129, 6.439, 8.224], [4.939, 3.364, 4.785], [8.256, 0.195, 1.696], [4.075, 7.693, 2.84], [2.524, 10.064, 1.186], [2.111, 6.847, 5.328], [5.86, 2.96, 2.114], [7.228, 8.673, 6.063], [8.873, 1.826, 9.843], [7.942, 5.784, 6.388], [9.017, 7.835, 1.002], [8.728, 10.777, 7.577], [9.25, 9.018, 4.433], [5.913, 8.52, 0.394], [3.003, 2.481, 1.601], [1.825, 2.073, 4.749], [0.875, 0.955, 7.722], [1.4, 9.839, 5.026], [2.223, 3.512, 9.284], [4.072, 8.622, 5.791], [1.76, 5.65, 0.793], [0.185, 10.832, 10.499], [10.31, 6.355, 5.244], [5.293, 0.282, 1.178], [7.116, 5.544, 2.478], [3.738, 5.957, 9.152], [2.771, 4.935, 3.505], [5.755, 4.53, 7.58], [0.62, 8.057, 10.369], [5.1, 3.265, 10.206], [8.569, 7.727, 8.125], [7.907, 9.793, 9.985], [5.463, 6.049, 4.994], [7.15, 2.394, 6.62], [10.695, 4.066, 4.141]], "Zn": [[9.605, 3.697, 10.033], [3.581, 5.536, 5.286], [7.384, 9.676, 4.337], [7.738, 5.821, 8.329], [8.291, 1.805, 4.993], [4.274, 1.633, 0.162], [3.199, 6.167, 1.941], [0.14, 7.396, 1.345], [5.957, 6.922, 3.138], [0.151, 2.224, 3.672], [0.494, 2.227, 6.273], [4.333, 9.341, 7.592], [5.786, 0.964, 6.123], [2.787, 0.381, 4.944], [1.164, 1.814, 9.521], [4.094, 3.387, 2.992], [5.664, 7.53, 6.186], [2.789, 0.514, 7.857], [9.563, 4.597, 5.867], [9.543, 10.703, 9.339], [2.307, 0.794, 2.24], [2.009, 6.547, 9.963], [1.181, 4.585, 7.845], [8.043, 1.828, 8.143], [1.884, 3.767, 0.554], [3.296, 2.89, 5.687], [10.311, 7.27, 8.913], [10.631, 10.187, 3.903], [1.652, 7.866, 6.997], [6.485, 1.153, 2.481], [10.562, 10.525, 6.648], [8.558, 6.171, 0.216]]}}, "run_times": ["melt and quench on the learned potential PET-MAD-S 1.6 (with VASP's single points, to correct its pressure), 6 runs (101 to 103 atoms): 2,305 to 3,873 s each on 16 vCPUs (AMD EPYC, Intel Xeon).", "r²SCAN+rVV10 relaxation in VASP, 6 runs (101 to 103 atoms): 985 to 2,259 s each on 16 vCPUs (AMD EPYC, Intel Xeon).", "r²SCAN response to a field in VASP, 4 runs (101 to 103 atoms): 1,067 to 3,096 s each on 16 vCPUs (AMD EPYC, Intel Xeon).", "r²SCAN+rVV10 force constants in VASP, 4 runs (101 to 103 atoms): 1,454 to 1,836 s each on 16 vCPUs (AMD EPYC).", "r²SCAN+rVV10 elastic constants in VASP, 6 runs (101 to 103 atoms): 2,121 to 2,955 s each on 16 vCPUs (AMD EPYC).", "HSE06 levels in VASP, 4 runs (101 to 103 atoms): 339 to 632 s each on 16 vCPUs (AMD EPYC, Intel Xeon).", "r²SCAN optical spectrum in VASP, 4 runs (101 to 103 atoms): 1,385 to 2,426 s each on 16 vCPUs (AMD EPYC, Intel Xeon)."]}